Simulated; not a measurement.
{"formula": "CaGa2Te4", "space_group": "I422", "property": "piezoelectric response", "method": {"name": "r²SCAN+rVV10, from the Berry phases and stresses of strained cells, the Born charges and the vibrations at Γ, at 0 K, with the response to a field in r²SCAN", "program": "dft", "known_error": "In our tests of r²SCAN on three crystals like wurtzite, d₃₃ was 2 to 20% from the measured one, and a soft crystal's coefficients, or those whose electrons' and atoms' parts largely cancel, can be much further off."}, "notes": ["The coefficients are the independent ones of one domain, in Voigt's notation, with x along a and y in the plane of a and b. e is for a held strain, and d for a free crystal. Both change sign in the inverted crystal.", "The values leave out spin–orbit coupling.", "The remaining notes are on the crystal's structure and ground state.", "With spin–orbit coupling a gap in r²SCAN+rVV10 is usually too narrow, so it needn't be nearer the real one than the gap without."], "caution": "Some of these results are doubtful; see the notes after them.", "structure": {"cell": {"a": 8.061, "c": 6.657}, "sites": [["Ca", "2a", 0, 0, 0], ["Ga", "4c", 0, 0.5, 0], ["Te", "8j", 0.179, 0.679, 0.25]], "relaxed_in": "r²SCAN+rVV10", "starting_structure": "a calculated one from the Alexandria database"}, "values": {"largest_longitudinal_e_C_per_m2": 0.0, "largest_longitudinal_d_pC_per_N": 0.0, "largest_shear_d_pC_per_N": 1.4, "size_of_hydrostatic_d_pC_per_N": 0.0, "largest_longitudinal_g_mV_m_per_N": 0.0, "largest_thickness_coupling_k2_percent": 0.0, "largest_shear_thickness_coupling_k2_percent": 0.0, "largest_clamped_film_e31f_C_per_m2": 0.03, "largest_harvesting_figure_GPa": 0.01, "e_C_per_m2": {"e14": -0.03}, "d_pC_per_N": {"d14": -1.4}, "elastic_constants_GPa": {"C11": 40.8, "C12": 28.8, "C13": 16.8, "C33": 85.0, "C44": 21.0, "C66": 21.1}}, "ground_state": {"method": "r²SCAN+rVV10", "program": "dft", "energy_above_hull_meV_per_atom": 40, "magnetic_order": "none"}, "notes_on_the_results": {"notes": ["Its symmetry allows a shear response alone, and no longitudinal one. Of e₁₄, −0.06 comes from the electrons with the atoms held, and +0.03 from the atoms' shifts.", "A plate's most nearly longitudinal thickness vibration has a coupling k² of under 0.1%, however the plate is cut. A shear thickness vibration's k² is under 0.1% in any cut.", "In a film that its substrate holds in the plane, the transverse coefficient e₃₁,f, which is the charge on its faces for a stretch in the plane, is up to 0.03 C/m² in size, with the film's normal along (x, y, z) = (0.42, 0.90, 0.14). The harvesting figure e₃₁,f²/ε is under 0.1 GPa.", "The largest shear coefficient of any cut is 1.4 pC/N in size, with the field along any direction normal to c, and the shear in the plane normal to the field. The crystal isn't polar, so an equal pressure on all sides gives no polarisation.", "No total e here reaches 0.1 C/m², and two programs' values can differ by 0.02 C/m², so e and the figures that follow from it are rough.", "The remaining notes are on the crystal's structure and ground state.", "Another structure of this formula, one built by analogy with a form of SrGa₂Te₄, in space group Cccm, lies 18 meV per atom below the crystal.", "In r²SCAN+rVV10, a gap as narrow as this crystal's is often half the real one, or less."]}, "run_times": {"this_property": ["r²SCAN+rVV10 finite-difference Γ-point phonons with their ground state (7 atoms, 192 k-points): 82 s on 16 vCPUs (Intel Xeon).", "r²SCAN DFPT permittivity and Born charges with their ground state (7 atoms, 192 k-points, 8×8×8 k-mesh for the density and further k-points of its own for the field's response): 42 s on 16 vCPUs (AMD EPYC).", "r²SCAN+rVV10 single point with Berry-phase polarisation, 3 runs (7 atoms, 7×7×7 k-mesh): 35 to 41 s each on 4 vCPUs (Intel Xeon), summing to 1.9 min.", "r²SCAN+rVV10 single point with Berry-phase polarisation, 2 runs (7 atoms, 7×7×7 k-mesh): 26 to 27 s each on 16 vCPUs (Intel Xeon).", "Together these used 55 vCPU-minutes."]}}